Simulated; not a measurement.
{"conductor": "Ru (hcp)", "boundary": "(10-11)[1-210] symmetric tilt boundary", "disorientation_deg": 58, "guest": "Si", "series": ["The resistance that guests add to the (10-11)[1-210] symmetric tilt boundary of Ru (hcp)", "The resistance that Si adds to conductors' grain boundaries"], "method": "Landauer transmission at zero bias between two semi-infinite perfect crystals, from plane-wave PAW DFT in our DFT code, in r²SCAN, PBEsol and LAK (the meta-GGA of Lebeda, Aschebrock and Kümmel), all on one structure. The junction's potential comes from a slab of 46 atoms, with about 15 Å or more of each crystal, k-points that span 38 Å or more, a Gaussian smearing of 0.1 eV and no search for lower electronic states. Each crystal's potential comes from a bulk run of its own. The plane waves fade out smoothly around 450 eV in r²SCAN, 360 eV in PBEsol and 570 eV in LAK. The conductance per area, G, is averaged over the electrons' energies at 300 K, with the atoms at rest, and is summed over 1,755 inequivalent k-points in r²SCAN, which the program refined. With G₁ and G₂ the perfect crystals' ballistic conductances, the specific resistance is 1/G − (1/G₁ + 1/G₂)/2, a formula that takes the arriving electrons' directions to be randomised. 1 fΩ m² is 10⁻¹⁵ Ω m². Those sizes and methods are of the cell with 7.6 guests per nm². The clean boundary has the same cutoffs, in its own repeat.", "structure_found_by": "The clean boundary is flat, ordered and at 0 K. 1,969 trials on interatomic potentials, ranked by the learned potential PET-MAD, proposed its forms. r²SCAN relaxed the best in a periodic bicrystal, whose boundaries are about 14 Å apart, and this is the lowest that ended soundly, or the simplest that ties with it. It was then set between two perfect crystals at r²SCAN's lattice, which were held at the offset of that bicrystal's grains, and r²SCAN relaxed the 19 Å between them again, in a slab with about 7 Å or more of each. At 1.52 guests per nm², a learned potential proposed the guest's sites, r²SCAN relaxed 5 of them, and the lowest sound one was taken. Each denser cell starts from that site in a smaller repeat, with no new search, so it needn't be the lowest form at its coverage, and whether it would form wasn't calculated. Every cell was relaxed as a bicrystal with guests at one of its two boundaries, whose grains could part and slide, and then between perfect crystals as the clean one was. The guests are an ordered array, and not a random one. The dilute guest had no moment over 0.1 μB, so no cell has spin.", "tests": "On 15 ordered grain boundaries in 11 conductors, 25 Å of each crystal in the slab changed the resistance by at most 0.5%. Relaxing a region about 10 Å thicker around each of those boundaries changed its resistance by at most 2%. As a second code, SIESTA with TBtrans repeated 200 of our smaller ordered boundaries in PBEsol, on the same structures and by the same formula. Of those, 95 had a guest, and 183 were drawn at random. It gave no result on 2 more. Our DFT code's whole resistance differed from SIESTA's by a median 1.3%, and by at most 20%. In seven null tests, in which the guest was the host's own atom in a shaken supercell, the resistance came within 1.5% of the clean boundary's, and our margin for a real change is twice that. Without the refined run, what the guests add in the main method moved by a median 0.2% of the clean boundary's resistance, and by at most 3%, in 51 cells of 19 cases. A null test at copper's coherent twin was then 3.6% off, so without that run the margin is 7% at a boundary that reflects under a tenth.", "lab_check": "We found no usable measurement of what a known amount of an impurity adds to a boundary's resistance. On elemental metals' clean boundaries this method missed its lab check, as in earlier studies, since real polycrystals resisted up to several times as much.", "the_dilute_site": {"about": "In r²SCAN, PBEsol and RPBE, on r²SCAN's structures, scaled to each method's lattice, at a fixed length and at 0 K. A negative energy favours the boundary over the guest's lowest site in the bulk. In 20 tests, twice the area moved such an energy by about 0.04 eV on average (3 to 6% of the mean size), and by 0.2 eV at most. The lab check above isn't of these energies.", "sort": "in place of Ru", "distance_from_the_boundary's_plane_A": 0.0, "segregation_energy_eV": {"r²SCAN": -0.84, "PBEsol": -0.84, "RPBE": -0.78}}, "by_coverage": [{"guests_per_nm2": 1.52, "guests'_spacing_along_their_rows_and_between_those_A": [8.3, 7.9], "doubts": ["Some of these results are doubtful; see the notes after them."], "results": {"r²SCAN": {"specific_resistance_fOhm_m2": 0.456, "conductance_per_fOhm_m2": 0.9331, "perfect_crystal's_ballistic_conductance_per_fOhm_m2": 1.62, "percent_of_channels_reflected": 42.6, "program's_estimate_of_the_k_sum's_error_in_the_conductance_percent": 0.9}, "PBEsol": {"specific_resistance_fOhm_m2": 0.457, "conductance_per_fOhm_m2": 0.9295, "perfect_crystal's_ballistic_conductance_per_fOhm_m2": 1.62, "percent_of_channels_reflected": 42.5, "program's_estimate_of_the_k_sum's_error_in_the_conductance_percent": 0.8}, "LAK": {"specific_resistance_fOhm_m2": 0.46, "conductance_per_fOhm_m2": 0.9311, "perfect_crystal's_ballistic_conductance_per_fOhm_m2": 1.63, "percent_of_channels_reflected": 42.8, "program's_estimate_of_the_k_sum's_error_in_the_conductance_percent": 0.8}}, "clean_boundary's_specific_resistance_fOhm_m2": {"r²SCAN": 0.284, "PBEsol": 0.284, "LAK": 0.288}, "added_resistance_fOhm_m2": {"r²SCAN": 0.172, "PBEsol": 0.174, "LAK": 0.172}, "added_as_percent_of_the_clean": {"r²SCAN": 60, "PBEsol": 61, "LAK": 60}, "agreement": "All 3 methods with a value have it raise the resistance, by 60% to 61%.", "in_r²SCAN": {"guest's_neighbours_within_1.25_times_its_shortest_bonds_A": {"Ru": [2.5, 2.5, 2.6, 2.6, 2.6, 2.6, 2.6, 2.65, 2.65, 2.7, 2.71]}, "widening_over_the_clean_boundary_A": -0.03, "grains'_slide_from_the_start_A": 0.0, "largest_change_in_a_distance_under_3.5_A_from_the_start_A": 0.01, "guest's_Bader_charge_e": 0.4}, "notes_on_the_results": {"doubts": ["In r²SCAN and PBEsol and LAK this cell or the clean one lacks the second, refined self-consistent run, so their difference is less sure."]}}, {"guests_per_nm2": 2.53, "guests'_spacing_along_their_rows_and_between_those_A": [6.3, 6.2], "doubts": ["Some of these results are doubtful; see the notes after them."], "results": {"r²SCAN": {"specific_resistance_fOhm_m2": 0.538, "conductance_per_fOhm_m2": 0.8662, "perfect_crystal's_ballistic_conductance_per_fOhm_m2": 1.62, "percent_of_channels_reflected": 46.6, "program's_estimate_of_the_k_sum's_error_in_the_conductance_percent": 0.8}, "PBEsol": {"specific_resistance_fOhm_m2": 0.541, "conductance_per_fOhm_m2": 0.8621, "perfect_crystal's_ballistic_conductance_per_fOhm_m2": 1.62, "percent_of_channels_reflected": 46.7, "program's_estimate_of_the_k_sum's_error_in_the_conductance_percent": 0.7}, "LAK": {"specific_resistance_fOhm_m2": 0.541, "conductance_per_fOhm_m2": 0.8651, "perfect_crystal's_ballistic_conductance_per_fOhm_m2": 1.63, "percent_of_channels_reflected": 46.8, "program's_estimate_of_the_k_sum's_error_in_the_conductance_percent": 0.8}}, "clean_boundary's_specific_resistance_fOhm_m2": {"r²SCAN": 0.284, "PBEsol": 0.284, "LAK": 0.288}, "added_resistance_fOhm_m2": {"r²SCAN": 0.254, "PBEsol": 0.258, "LAK": 0.254}, "added_as_percent_of_the_clean": {"r²SCAN": 89, "PBEsol": 91, "LAK": 88}, "agreement": "All 3 methods with a value have it raise the resistance, by 88% to 91%.", "in_r²SCAN": {"guest's_neighbours_within_1.25_times_its_shortest_bonds_A": {"Ru": [2.49, 2.49, 2.58, 2.6, 2.6, 2.6, 2.6, 2.64, 2.64, 2.71, 2.71]}, "widening_over_the_clean_boundary_A": -0.05, "grains'_slide_from_the_start_A": 0.0, "largest_change_in_a_distance_under_3.5_A_from_the_start_A": 0.09, "guest's_Bader_charge_e": 0.42}, "notes_on_the_results": {"doubts": ["In r²SCAN and PBEsol and LAK this cell or the clean one lacks the second, refined self-consistent run, so their difference is less sure."]}}, {"guests_per_nm2": 7.6, "guests'_spacing_along_their_rows_and_between_those_A": [2.7, 4.9], "doubts": ["Some of these results are doubtful; see the notes after them."], "results": {"r²SCAN": {"specific_resistance_fOhm_m2": 0.587, "conductance_per_fOhm_m2": 0.8315, "perfect_crystal's_ballistic_conductance_per_fOhm_m2": 1.62, "percent_of_channels_reflected": 48.8, "program's_estimate_of_the_k_sum's_error_in_the_conductance_percent": 0.6}, "PBEsol": {"specific_resistance_fOhm_m2": 0.583, "conductance_per_fOhm_m2": 0.832, "perfect_crystal's_ballistic_conductance_per_fOhm_m2": 1.62, "percent_of_channels_reflected": 48.5, "program's_estimate_of_the_k_sum's_error_in_the_conductance_percent": 0.6}, "LAK": {"specific_resistance_fOhm_m2": 0.594, "conductance_per_fOhm_m2": 0.827, "perfect_crystal's_ballistic_conductance_per_fOhm_m2": 1.63, "percent_of_channels_reflected": 49.2, "program's_estimate_of_the_k_sum's_error_in_the_conductance_percent": 0.6}}, "clean_boundary's_specific_resistance_fOhm_m2": {"r²SCAN": 0.284, "PBEsol": 0.284, "LAK": 0.288}, "added_resistance_fOhm_m2": {"r²SCAN": 0.302, "PBEsol": 0.3, "LAK": 0.307}, "added_as_percent_of_the_clean": {"r²SCAN": 106, "PBEsol": 106, "LAK": 106}, "agreement": "All 3 methods with a value have it raise the resistance, by 106%.", "in_r²SCAN": {"guest's_neighbours_within_1.25_times_its_shortest_bonds_A": {"Ru": [2.47, 2.47, 2.52, 2.52, 2.52, 2.52, 2.58, 2.58, 2.66], "Si": [2.7, 2.7]}, "widening_over_the_clean_boundary_A": -0.21, "grains'_slide_from_the_start_A": 0.01, "largest_change_in_a_distance_under_3.5_A_from_the_start_A": 0.09, "guest's_Bader_charge_e": 0.53}, "notes_on_the_results": {"doubts": ["In r²SCAN and PBEsol and LAK this cell or the clean one lacks the second, refined self-consistent run, so their difference is less sure."]}}], "the_boundary": {"about": "In r²SCAN, for the clean boundary in the periodic bicrystal. A bond joins atoms within 3.24 Å. An atom is disturbed if its neighbours lie, as a root mean square, over a tenth of the shortest bond from their places in either grain.", "lattice_constants_A": [2.704, 2.704, 4.262], "energy_J_m2": 0.591, "excess_volume_A3_per_A2": 0.06, "repeat's_area_A2": 13.2, "the_boundary's_plane_is": "a mirror", "disturbed_atoms_per_nm2": 15.2, "net_bonds_missing_per_nm2": 0.0, "shortest_distances_A": {"bicrystal": {"Ru–Ru": 2.53}, "bulk": {"Ru–Ru": 2.64}}}, "structure_at_7.6_guests_per_nm2": {"guest's_place_among_the_atoms_between_counted_from_0": 9, "repeat_in_the_plane_A": [[2.7041, 0.0, 0.0], [-1.352, 4.8633, 0.0]], "lower_crystal": {"fills_the_heights_below_A": 5.163, "vectors_A": [[-2.7041, 0.0, 0.0], [-1.3521, -4.8633, 0.0], [1.352, 1.1277, 2.0524]], "atoms_A": [["Ru", -2.031, 5.61, 6.361], ["Ru", -0.679, 4.118, 8.071]]}, "atoms_between_A": [["Ru", 0.673, 2.992, 6.018], ["Ru", 2.025, 0.748, 6.363], ["Ru", -0.679, 4.127, 8.068], ["Ru", 0.673, 1.88, 8.411], ["Ru", 2.025, 0.388, 10.129], ["Ru", -0.679, 3.016, 10.465], ["Ru", 0.674, 1.525, 12.151], ["Ru", 0.673, 4.094, 12.522], ["Ru", -0.679, 2.554, 14.328], ["Si", 0.673, 0.353, 14.328], ["Ru", 0.673, 4.094, 16.134], ["Ru", 0.673, 1.525, 16.505], ["Ru", -0.679, 3.016, 18.191], ["Ru", 2.025, 0.389, 18.526], ["Ru", 0.673, 1.88, 20.244], ["Ru", -0.679, 4.128, 20.588], ["Ru", 2.025, 0.749, 22.293], ["Ru", 0.673, 2.993, 22.638]], "upper_crystal": {"fills_the_heights_above_A": 23.492, "vectors_A": [[2.7041, 0.0, 0.0], [1.3521, 4.8633, 0.0], [-1.352, -1.1277, 2.0524]], "atoms_A": [["Ru", -0.679, 4.118, 20.585], ["Ru", -2.031, 5.61, 22.295]]}}, "run_times": ["r²SCAN relaxation between two leads, in our DFT code, 2 runs (30 atoms): 27 to 94 s each on 16 vCPUs (AMD EPYC, Intel Xeon).", "r²SCAN relaxation of a bicrystal and its third vector, in our DFT code, 2 runs (84 to 140 atoms): 62 to 138 s each on 32 vCPUs (AMD EPYC).", "r²SCAN relaxation of a bicrystal and its third vector, in our DFT code, 2 runs (84 to 140 atoms): 11 to 19 s each on one H200.", "r²SCAN relaxation between two leads, in our DFT code, 2 runs (90 to 150 atoms): 290 to 317 s each on 32 vCPUs (AMD EPYC, Intel Xeon).", "r²SCAN transmission in our DFT code, 2 runs (138 to 230 atoms): 1,751 to 2,917 s each on 32 vCPUs (AMD EPYC, Intel Xeon).", "PBEsol transmission in our DFT code, 2 runs (138 to 230 atoms): 3,238 to 4,474 s each on 32 vCPUs (AMD EPYC, Intel Xeon).", "LAK transmission in our DFT code, in which at least one calculation stopped for want of memory (230 atoms): 656 s on 32 vCPUs (AMD EPYC).", "LAK transmission in our DFT code, 2 runs (138 to 230 atoms): 1,340 to 6,913 s each on 32 vCPUs (AMD EPYC, Intel Xeon).", "r²SCAN transmission in our DFT code, 2 runs (46 atoms): 617 to 1,048 s each on 16 vCPUs (AMD EPYC, Intel Xeon).", "PBEsol transmission in our DFT code, 2 runs (46 atoms): 540 to 589 s each on 16 vCPUs (AMD EPYC).", "LAK transmission in our DFT code, 2 runs (46 atoms): 641 to 758 s each on 16 vCPUs (AMD EPYC, Intel Xeon).", "r²SCAN relaxation of a bicrystal and its third vector, in our DFT code, 2 runs (28 atoms): 25 to 34 s each on 16 vCPUs (AMD EPYC)."]}